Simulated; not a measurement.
{"material": "Ru(0001) on MoB(110) (α-MoB structure)", "family": "metal films on borides", "design": {"metal": "Ru(0001)", "substrate": "MoB(110)"}, "interface": "Ru(0001) on MoB(110) (α-MoB structure)", "metal_structure": "hcp", "model": "A clean film on a clean face, at 0 K. It is strained to a common cell with at least six of its atoms to a layer, and never to a smaller one or a multiple of that, even where the two lattices match, so it usually meets the face at many different sites. The work of adhesion is the work to part them, or twice the metal's surface energy if that is less. The contact angle follows from it by the Young–Dupré equation.", "method": "r²SCAN+rVV10 with PAW at 450 eV, in the DFT code. The learned potential PET-MAD searched for the face's reconstruction and the film's placing, and DFT relaxed the lowest that it found, with the ceramic's lower half held and the film's outer layers rigid. There is no dipole correction. Each material's crystal and surface energy, and an insulator's band edges, were calculated once beforehand, and aren't among this design's timed runs.", "check_against_measurements": {"summary": "The work of adhesion was compared with published wetting, mostly read at second hand (Samsonov 1973, Passerone 2006 and 2007, and others). Nearly all is of liquid drops, whose works were divided by 0.78, the median ratio of the liquids' measured tensions to the calculated surface energies. On 18 pairs, changes were 1.21 J/m² off, against 1.36 for predicting none. All 18 were calculated to wet fully, though 13 were measured at over 90°, perhaps on oxidised faces. Each value is then twice the metal's surface energy, whatever the substrate. With one disputed pair, Cu on TiB₂, the method is no better than predicting no change. The height is unchecked. Those pairs are all on TiB₂, ZrB₂ and HfB₂, so the other borides are unchecked, as are films of Sb, Bi and compounds.", "properties": {"work of adhesion": {"bar": "missed, with an error in a change of 1.21 J/m² where at most 0.45 was allowed, and 55% of signs right where 80% were needed", "least_change_taken_as_resolved": "1.3 J/m²"}}}, "work_of_adhesion_J_per_m2": 4.57, "work_to_part_J_per_m2": 4.57, "work_to_part_before_sides_relax_J_per_m2": 5.93, "work_to_part_by_PET_MAD_J_per_m2": 3.86, "given_back_as_sides_relax_J_per_m2": {"film": 1.02, "ceramic": 0.33}, "contact_angle_degrees": 66, "metal_surface_energy_J_per_m2": 3.24, "ceramic_surface_energy_mean_of_both_faces_J_per_m2": 3.14, "first_layer_above_highest_ceramic_atom_angstrom": 1.71, "first_layer_to_nearest_ceramic_atom": {"Ru–Mo": {"least_angstrom": 2.53, "mean_angstrom": 2.73, "film_atoms": 12, "film_atoms_near_the_least": 9, "near_means_within_angstrom": 0.35}, "Ru–B": {"least_angstrom": 2.18, "mean_angstrom": 2.47, "film_atoms": 12, "film_atoms_near_the_least": 9, "near_means_within_angstrom": 0.35}}, "in_the_top_angstrom_of_a_cell_of_the_bare_face": "4 B and 2 Mo", "area_angstrom2": 74.5, "film_principal_strains": [0.0468, -0.0576], "angle_as_laid_between_film_shortest_in_plane_bond_and_face_shortest_repeat_degrees": 32.7, "k_mesh": [6, 2, 1], "crystals": ["MoB is indexed in I41/amd, with a = 3.111 Å, c = 16.931 Å, as DFT relaxed it. It started from the Crystallography Open Database's entry 9008953, which PET-MAD relaxed first."], "structure_relaxed_by_PET_MAD": {"cell_angstrom": [[-1.107, 4.259, 0.0], [-16.387, -4.259, 0.0], [0.0, 0.0, 27.018]], "elements": ["Mo", "Mo", "Mo", "Mo", "B", "B", "B", "B", "Mo", "Mo", "Mo", "Mo", "B", "B", "B", "B", "Mo", "Mo", "Mo", "Mo", "B", "B", "B", "B", "Mo", "Mo", "Mo", "Mo", "B", "B", "B", "B", "Mo", "Mo", "Mo", "Mo", "B", "B", "B", "B", "Mo", "Mo", "Mo", "Mo", "B", "B", "B", "B", "Mo", "Mo", "Mo", "Mo", "B", "B", "B", "B", "Mo", "Mo", "Mo", "Mo", "B", "B", "B", "B", "Ru", "Ru", "Ru", "Ru", "Ru", "Ru", "Ru", "Ru", "Ru", "Ru", "Ru", "Ru", "Ru", "Ru", "Ru", "Ru", "Ru", "Ru", "Ru", "Ru", "Ru", "Ru", "Ru", "Ru", "Ru", "Ru", "Ru", "Ru", "Ru", "Ru", "Ru", "Ru", "Ru", "Ru", "Ru", "Ru", "Ru", "Ru", "Ru", "Ru", "Ru", "Ru", "Ru", "Ru", "Ru", "Ru", "Ru", "Ru"], "positions_angstrom": [[-6.034, 2.976, 5.65], [-13.674, -1.283, 5.65], [-3.82, 1.282, 5.649], [-11.459, -2.976, 5.649], [-2.609, -0.66, 5.5], [-11.356, -0.66, 5.5], [-6.136, 0.658, 5.5], [-14.883, 0.658, 5.5], [-8.128, 1.3, 6.621], [-15.768, -2.958, 6.621], [-1.726, 2.958, 6.621], [-9.366, -1.301, 6.621], [-1.691, 0.676, 6.202], [-10.437, 0.676, 6.202], [-7.054, -0.676, 6.207], [-15.8, -0.676, 6.207], [-5.476, 0.832, 7.715], [-14.223, 0.832, 7.715], [-3.271, -0.833, 7.715], [-12.018, -0.833, 7.715], [-3.102, 1.463, 7.713], [-11.849, 1.463, 7.713], [-5.646, -1.463, 7.712], [-14.393, -1.463, 7.712], [-7.601, -0.839, 8.771], [-16.348, -0.839, 8.771], [-1.146, 0.839, 8.771], [-9.893, 0.839, 8.771], [-2.38, 2.791, 8.771], [-10.02, -1.468, 8.771], [-7.473, 1.468, 8.771], [-15.113, -2.791, 8.771], [-4.94, -1.291, 9.939], [-13.694, -1.288, 9.907], [-3.794, 1.29, 9.921], [-11.445, -2.965, 9.924], [-2.576, -0.668, 9.944], [-11.312, -0.661, 9.916], [-6.184, 0.662, 9.923], [-13.807, -3.593, 9.926], [-8.158, 1.306, 10.976], [-15.778, -2.964, 10.951], [-1.703, 2.948, 10.971], [-9.344, -1.302, 10.966], [-1.852, 0.638, 10.971], [-10.608, 0.653, 10.956], [-6.89, -0.65, 10.96], [-15.629, -0.648, 10.947], [-5.498, 0.842, 12.16], [-14.238, 0.849, 12.168], [-3.236, -0.838, 12.2], [-12.008, -0.845, 12.137], [-3.105, 1.462, 12.175], [-10.793, -2.806, 12.161], [-6.717, 2.807, 12.18], [-14.365, -1.457, 12.15], [-7.654, -0.831, 13.034], [-16.396, -0.833, 13.01], [-1.031, 0.83, 13.04], [-9.894, 0.822, 13.049], [-2.278, 2.781, 13.265], [-10.083, -1.542, 13.25], [-7.457, 1.54, 13.279], [-15.146, -2.77, 13.182], [-13.471, 1.122, 15.108], [-12.532, 3.57, 14.908], [-16.179, 0.549, 15.151], [-15.067, 2.97, 14.3], [-19.175, -0.408, 15.177], [-18.344, 2.177, 15.222], [-21.709, -1.062, 15.113], [-21.087, 1.362, 14.289], [-24.382, -1.8, 15.263], [-23.633, 0.668, 14.903], [-27.098, -2.436, 15.263], [-26.254, 0.004, 15.267], [-14.933, 1.352, 17.254], [-14.216, 3.796, 17.116], [-17.79, 0.607, 17.209], [-16.875, 3.099, 17.192], [-20.579, -0.083, 17.24], [-19.754, 2.37, 17.29], [-23.182, -0.772, 17.236], [-22.39, 1.685, 17.18], [-25.926, -1.518, 17.318], [-25.076, 0.966, 17.297], [-12.337, 2.039, 17.248], [-27.898, 0.239, 17.275], [-13.484, 1.016, 19.39], [-12.672, 3.5, 19.39], [-16.216, 0.306, 19.39], [-15.403, 2.79, 19.39], [-18.947, -0.404, 19.39], [-18.135, 2.08, 19.39], [-21.678, -1.114, 19.39], [-20.866, 1.37, 19.39], [-24.409, -1.824, 19.39], [-23.597, 0.661, 19.39], [-27.14, -2.533, 19.39], [-26.328, -0.049, 19.39], [-15.034, 1.37, 21.518], [-14.222, 3.855, 21.518], [-17.766, 0.661, 21.518], [-16.953, 3.145, 21.518], [-20.497, -0.049, 21.518], [-19.685, 2.435, 21.518], [-23.228, -0.759, 21.518], [-22.416, 1.725, 21.518], [-25.959, -1.469, 21.518], [-25.147, 1.016, 21.518], [-12.303, 2.08, 21.518], [-27.878, 0.306, 21.518]]}, "structure_relaxed_by_DFT": {"cell_angstrom": [[-1.107, 4.259, 0.0], [-16.387, -4.259, 0.0], [0.0, 0.0, 27.018]], "elements": ["Mo", "Mo", "Mo", "Mo", "B", "B", "B", "B", "Mo", "Mo", "Mo", "Mo", "B", "B", "B", "B", "Mo", "Mo", "Mo", "Mo", "B", "B", "B", "B", "Mo", "Mo", "Mo", "Mo", "B", "B", "B", "B", "Mo", "Mo", "Mo", "Mo", "B", "B", "B", "B", "Mo", "Mo", "Mo", "Mo", "B", "B", "B", "B", "Mo", "Mo", "Mo", "Mo", "B", "B", "B", "B", "Mo", "Mo", "Mo", "Mo", "B", "B", "B", "B", "Ru", "Ru", "Ru", "Ru", "Ru", "Ru", "Ru", "Ru", "Ru", "Ru", "Ru", "Ru", "Ru", "Ru", "Ru", "Ru", "Ru", "Ru", "Ru", "Ru", "Ru", "Ru", "Ru", "Ru", "Ru", "Ru", "Ru", "Ru", "Ru", "Ru", "Ru", "Ru", "Ru", "Ru", "Ru", "Ru", "Ru", "Ru", "Ru", "Ru", "Ru", "Ru", "Ru", "Ru", "Ru", "Ru", "Ru", "Ru"], "positions_angstrom": [[-6.034, 2.976, 5.65], [-13.674, -1.283, 5.65], [-3.82, 1.282, 5.649], [-11.459, -2.976, 5.649], [-2.609, -0.66, 5.5], [-11.356, -0.66, 5.5], [-6.136, 0.658, 5.5], [-14.883, 0.658, 5.5], [-8.128, 1.3, 6.621], [-15.768, -2.958, 6.621], [-1.726, 2.958, 6.621], [-9.366, -1.301, 6.621], [-1.691, 0.676, 6.202], [-10.437, 0.676, 6.202], [-7.054, -0.676, 6.207], [-15.8, -0.676, 6.207], [-5.476, 0.832, 7.715], [-14.223, 0.832, 7.715], [-3.271, -0.833, 7.715], [-12.018, -0.833, 7.715], [-3.102, 1.463, 7.713], [-11.849, 1.463, 7.713], [-5.646, -1.463, 7.712], [-14.393, -1.463, 7.712], [-7.601, -0.839, 8.771], [-16.348, -0.839, 8.771], [-1.146, 0.839, 8.771], [-9.893, 0.839, 8.771], [-2.38, 2.791, 8.771], [-10.02, -1.468, 8.771], [-7.473, 1.468, 8.771], [-15.113, -2.791, 8.771], [-4.939, -1.285, 9.922], [-13.688, -1.284, 9.898], [-3.799, 1.286, 9.915], [-11.442, -2.965, 9.913], [-2.574, -0.67, 9.94], [-11.306, -0.653, 9.909], [-6.183, 0.664, 9.909], [-13.811, -3.592, 9.924], [-8.154, 1.309, 10.951], [-15.779, -2.969, 10.946], [-1.7, 2.95, 10.964], [-9.343, -1.287, 10.951], [-1.855, 0.648, 10.953], [-10.592, 0.662, 10.944], [-6.897, -0.644, 10.935], [-15.633, -0.66, 10.947], [-5.53, 0.86, 12.119], [-14.245, 0.85, 12.14], [-3.224, -0.849, 12.171], [-11.972, -0.845, 12.11], [-3.108, 1.455, 12.178], [-10.781, -2.806, 12.18], [-6.712, 2.819, 12.19], [-14.364, -1.453, 12.155], [-7.642, -0.81, 13.013], [-16.389, -0.825, 13.032], [-1.043, 0.834, 13.024], [-9.869, 0.857, 13.04], [-2.287, 2.784, 13.271], [-10.068, -1.516, 13.268], [-7.452, 1.551, 13.26], [-15.135, -2.774, 13.166], [-13.503, 1.106, 15.095], [-12.54, 3.549, 14.854], [-16.221, 0.56, 15.136], [-15.081, 2.968, 14.327], [-19.145, -0.409, 15.172], [-18.37, 2.132, 15.21], [-21.706, -1.087, 15.092], [-21.085, 1.34, 14.3], [-24.411, -1.841, 15.243], [-23.675, 0.612, 14.873], [-27.145, -2.49, 15.261], [-26.286, -0.065, 15.238], [-14.954, 1.328, 17.263], [-14.27, 3.762, 17.08], [-17.811, 0.593, 17.215], [-16.906, 3.084, 17.172], [-20.612, -0.118, 17.238], [-19.781, 2.347, 17.278], [-23.192, -0.81, 17.224], [-22.405, 1.659, 17.176], [-25.962, -1.552, 17.31], [-25.121, 0.922, 17.273], [-12.37, 2.001, 17.255], [-27.908, 0.209, 17.267], [-13.507, 0.978, 19.346], [-12.694, 3.462, 19.346], [-16.238, 0.268, 19.346], [-15.426, 2.752, 19.346], [-18.969, -0.442, 19.346], [-18.157, 2.043, 19.346], [-21.7, -1.151, 19.346], [-20.888, 1.333, 19.346], [-24.431, -1.861, 19.346], [-23.619, 0.623, 19.346], [-27.162, -2.571, 19.346], [-26.35, -0.087, 19.346], [-15.057, 1.333, 21.474], [-14.244, 3.817, 21.474], [-17.788, 0.623, 21.474], [-16.976, 3.107, 21.474], [-20.519, -0.087, 21.474], [-19.707, 2.398, 21.474], [-23.25, -0.796, 21.474], [-22.438, 1.688, 21.474], [-25.981, -1.506, 21.474], [-25.169, 0.978, 21.474], [-12.326, 2.043, 21.474], [-27.9, 0.268, 21.474]]}, "run_times": ["search of a film's placings with PET-MAD (112 atoms): 67 s on 16 vCPUs (AMD EPYC).", "r²SCAN+rVV10 relaxation of a slab, 5 runs (48 to 112 atoms): 52 to 689 s each on 16 vCPUs (AMD EPYC)."]}